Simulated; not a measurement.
{"formula": "CePO4", "space_group": "P6_222", "property": "band gap", "method": {"name": "HSE06, without phonons or spin–orbit coupling", "program": "dft", "known_error": "We have no test on such magnets, and in our tests on 44 magnetic insulators of 3d metals HSE06 missed the measured gap by 0.7 eV on average."}, "notes": ["The least direct gap is taken within one spin.", "The remaining notes are on the crystal's structure and ground state.", "A real form can lie above another if it is made at high pressure or temperature. DFT can also misrank two forms, as r²SCAN puts rutile above anatase, and hcp Co above bcc.", "r²SCAN+U can choose the wrong magnetic order, or give one to a crystal that really has none."], "caution": "The crystal's structure or ground state is in some doubt; see the notes after the results.", "values": {"band_gap_eV": 4.71, "gap_type": "indirect, but nearly direct", "valence_top_at": "M", "conduction_bottom_at": "A", "least_direct_gap_eV": 4.74, "least_direct_gap_at": "A", "sizes_of_the_largest_moments_within_atomic_spheres_μB": {"Ce": 0.95}}, "structure": {"cell": {"a": 7.167, "c": 6.445}, "sites": [["Ce", "3c", 0.5, 0, 0], ["P", "3d", 0.5, 0, 0.5], ["O", "12k", 0.1369, 0.4469, 0.3128]], "relaxed_in": "r²SCAN+U (U = 1 eV on Ce)", "starting_structure": "a calculated one from the Materials Project"}, "ground_state": {"method": "r²SCAN+U", "program": "dft", "energy_above_hull_meV_per_atom": 30, "band_gap_eV": 1.99, "magnetic_order": "ferrimagnetic", "kind_of_order_is_decided_in_this_method": false}, "notes_on_the_results": {"notes": ["Both edges belong to the majority spin.", "The remaining notes are on the crystal's structure and ground state.", "The crystal lies 30 meV per atom above another structure of this formula, a measured one (COD 9001648) in space group P2_1/c.", "The magnetic order is undecided, since the lowest states are too close to rank with confidence.", "The gap depends on the order: in r²SCAN+U and on the same k-points, another state, with opposed spins and no net moment, has a gap that is 0.08 eV wider."]}, "run_times": {"this_property": ["HSE06 single point with band energies (18 atoms, 36 k-points, bands at 4 k-points, spin-polarised): 6.2 min on 16 vCPUs (AMD EPYC)."]}}